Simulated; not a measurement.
{"formula": "Ba2VSi2O8", "space_group": "P4bm", "property": "phonon spectrum", "method": {"name": "harmonic phonons by finite displacements in r²SCAN+U", "program": "Our DFT code for the forces and phonopy 4.13 for the interpolation, with our own scripts for the force constants and sums", "known_error": "In our tests of r²SCAN, 11 of 136 crystals with a measured structure had an imaginary mode, and in 7 crystals whose lowest mode was at 20i to 73i cm⁻¹, VASP's lay within 9 cm⁻¹ of it."}, "notes": ["The LO–TO splitting is from Born charges and ε∞ found by perturbation theory in our DFT code with PBEsol+U, on the crystal as relaxed in PBEsol+U, with a U of 2.4 eV on V, so the longitudinal modes and the highest frequency are less sure than the rest.", "The optical frequencies at Γ are without the shift of the longitudinal modes.", "The zone's boundary is listed only where a wave doubles the cell.", "A negative frequency is an imaginary one.", "Wavevectors q are in the reciprocal axes of the conventional cell.", "The remaining notes are on the crystal's structure and ground state.", "r²SCAN+U can choose the wrong magnetic order, or give one to a crystal that really has none.", "A U can give moments to a compound with one d electron that really has none, as it does the metal SrVO₃, and VO₂, whose ions really pair."], "caution": "Some of these results are doubtful; see the notes after them.", "values": {"has_imaginary_modes": true, "most_imaginary_frequency_cm-1": -27, "most_imaginary_at": "q = (1/4, 1/4, 1/2)", "highest_frequency_cm-1": 1092, "optical_frequencies_at_gamma_cm-1": [49, 69, 69, 82, 85, 85, 93, 101, 109, 119, 119, 123, 123, 134, 145, 154, 157, 162, 162, 165, 190, 190, 202, 202, 220, 220, 222, 232, 251, 268, 272, 272, 276, 321, 321, 336, 339, 339, 378, 381, 381, 396, 403, 403, 445, 450, 459, 466, 468, 468, 479, 536, 536, 568, 568, 568, 576, 651, 661, 863, 863, 890, 908, 908, 926, 931, 935, 950, 970, 970, 996, 1012, 1012, 1030, 1032], "highest_longitudinal_frequency_at_gamma_cm-1": 1089, "frequencies_at_zone_boundary_cm-1": {"A": [42, 42, 54, 54, 67, 67, 84, 84, 94, 94, 106, 106, 106, 106, 125, 125, 132, 132, 136, 136, 151, 151, 157, 157, 208, 208, 224, 224, 231, 231, 241, 241, 244, 244, 299, 299, 302, 302, 335, 335, 360, 360, 397, 397, 397, 397, 426, 426, 457, 457, 459, 459, 510, 510, 518, 518, 539, 539, 582, 582, 661, 661, 863, 863, 904, 904, 925, 925, 936, 936, 963, 963, 994, 994, 1027, 1027, 1046, 1046], "Z": [44, 44, 48, 75, 81, 81, 85, 89, 89, 99, 99, 99, 104, 111, 126, 129, 129, 143, 143, 144, 149, 149, 167, 167, 181, 196, 196, 220, 220, 223, 225, 240, 250, 268, 270, 270, 331, 333, 333, 345, 345, 389, 389, 389, 399, 409, 409, 451, 456, 458, 466, 466, 467, 481, 531, 531, 548, 548, 564, 595, 656, 657, 864, 864, 889, 907, 907, 923, 928, 940, 966, 980, 980, 1008, 1010, 1010, 1030, 1092], "X": [49, 49, 53, 53, 71, 71, 78, 78, 84, 84, 98, 98, 115, 115, 124, 124, 142, 142, 152, 152, 172, 172, 178, 178, 188, 188, 210, 210, 236, 236, 252, 252, 264, 264, 286, 286, 303, 303, 349, 349, 362, 362, 370, 370, 396, 396, 425, 425, 456, 456, 480, 480, 516, 516, 528, 528, 550, 550, 581, 581, 660, 660, 866, 866, 899, 899, 934, 934, 939, 939, 961, 961, 1000, 1000, 1016, 1016, 1034, 1034], "R": [49, 49, 53, 53, 75, 75, 86, 86, 94, 94, 104, 104, 108, 108, 122, 122, 133, 133, 144, 144, 152, 152, 172, 172, 181, 181, 211, 211, 225, 225, 243, 243, 255, 255, 287, 287, 306, 306, 348, 348, 366, 366, 383, 383, 402, 402, 423, 423, 461, 461, 471, 471, 496, 496, 522, 522, 539, 539, 583, 583, 658, 658, 865, 865, 898, 898, 922, 922, 935, 935, 974, 974, 992, 992, 1009, 1009, 1061, 1061], "M": [51, 51, 61, 61, 64, 64, 72, 72, 84, 84, 101, 101, 116, 116, 125, 125, 142, 142, 143, 143, 171, 171, 174, 174, 190, 190, 232, 232, 240, 240, 248, 248, 257, 257, 291, 291, 308, 308, 336, 336, 345, 345, 390, 390, 405, 405, 419, 419, 462, 462, 467, 467, 520, 520, 522, 522, 542, 542, 585, 585, 665, 665, 862, 862, 905, 905, 934, 934, 942, 942, 953, 953, 1005, 1005, 1010, 1010, 1036, 1036]}, "dispersion_cm-1": {"(ζ, 0, 0)": {"ζ = 0": [0, 0, 0, 49, 69, 79, 82, 85, 90, 93, 101, 109, 119, 120, 123, 132, 134, 145, 154, 157, 162, 165, 169, 190, 192, 202, 202, 220, 220, 222, 232, 251, 268, 272, 276, 277, 321, 322, 336, 339, 339, 378, 381, 381, 396, 403, 445, 449, 450, 459, 466, 468, 479, 500, 536, 536, 568, 568, 570, 576, 651, 661, 863, 873, 890, 908, 926, 931, 935, 950, 953, 970, 996, 1002, 1012, 1018, 1030, 1032], "ζ = 1/4*": [27, 35, 50, 59, 64, 76, 80, 81, 84, 87, 94, 105, 113, 117, 128, 129, 137, 141, 148, 160, 161, 172, 181, 185, 191, 192, 211, 212, 221, 229, 240, 245, 263, 275, 282, 297, 304, 315, 333, 336, 357, 372, 377, 385, 388, 402, 427, 438, 450, 463, 472, 478, 496, 505, 532, 539, 550, 563, 578, 580, 655, 662, 863, 870, 893, 905, 930, 932, 934, 945, 957, 967, 998, 1002, 1013, 1017, 1032, 1033], "ζ = 1/2": [49, 49, 53, 53, 71, 71, 78, 78, 84, 84, 98, 98, 115, 115, 124, 124, 142, 142, 152, 152, 172, 172, 178, 178, 188, 188, 210, 210, 236, 236, 252, 252, 264, 264, 286, 286, 303, 303, 349, 349, 362, 362, 370, 370, 396, 396, 425, 425, 456, 456, 480, 480, 516, 516, 528, 528, 550, 550, 581, 581, 660, 660, 866, 866, 899, 899, 934, 934, 939, 939, 961, 961, 1000, 1000, 1016, 1016, 1034, 1034]}, "(ζ, ζ, 0)": {"ζ = 0": [0, 0, 0, 49, 69, 79, 82, 85, 90, 93, 101, 109, 119, 120, 123, 132, 134, 145, 154, 157, 162, 165, 169, 190, 192, 202, 202, 220, 220, 222, 232, 251, 268, 272, 276, 277, 321, 322, 336, 339, 339, 378, 381, 381, 396, 403, 445, 449, 450, 459, 466, 468, 479, 500, 536, 536, 568, 568, 570, 576, 651, 661, 863, 873, 890, 908, 926, 931, 935, 950, 953, 970, 996, 1002, 1012, 1018, 1030, 1032], "ζ = 1/4*": [34, 39, 45, 56, 69, 70, 73, 83, 84, 88, 90, 113, 118, 118, 127, 129, 135, 139, 145, 158, 169, 174, 177, 183, 185, 189, 217, 221, 223, 233, 241, 251, 262, 276, 276, 289, 301, 319, 329, 351, 359, 361, 375, 385, 395, 396, 434, 434, 450, 459, 465, 488, 501, 504, 533, 534, 540, 560, 581, 583, 658, 664, 862, 868, 896, 907, 933, 934, 934, 945, 956, 963, 999, 1004, 1011, 1016, 1034, 1034], "ζ = 1/2": [51, 51, 61, 61, 64, 64, 72, 72, 84, 84, 101, 101, 116, 116, 125, 125, 142, 142, 143, 143, 171, 171, 174, 174, 190, 190, 232, 232, 240, 240, 248, 248, 257, 257, 291, 291, 308, 308, 336, 336, 345, 345, 390, 390, 405, 405, 419, 419, 462, 462, 467, 467, 520, 520, 522, 522, 542, 542, 585, 585, 665, 665, 862, 862, 905, 905, 934, 934, 942, 942, 953, 953, 1005, 1005, 1010, 1010, 1036, 1036]}, "(0, 0, ζ)": {"ζ = 0": [0, 0, 0, 49, 69, 69, 82, 85, 85, 93, 102, 109, 119, 119, 123, 123, 145, 154, 157, 162, 162, 165, 173, 190, 190, 202, 202, 220, 220, 232, 233, 255, 268, 272, 272, 280, 321, 321, 336, 339, 339, 378, 381, 381, 396, 403, 403, 445, 450, 459, 468, 468, 469, 479, 536, 536, 568, 568, 568, 594, 656, 661, 863, 863, 890, 908, 908, 926, 931, 941, 958, 970, 970, 996, 1012, 1012, 1030, 1089], "ζ = 1/4*": [35, 35, 49, 71, 71, 77, 79, 86, 86, 89, 104, 107, 109, 109, 125, 127, 127, 149, 154, 158, 158, 164, 170, 179, 179, 197, 197, 219, 219, 227, 230, 252, 254, 270, 270, 274, 330, 330, 333, 341, 341, 384, 386, 386, 397, 405, 405, 450, 451, 458, 467, 467, 468, 480, 533, 533, 558, 558, 566, 594, 656, 658, 864, 864, 889, 907, 907, 925, 930, 941, 962, 975, 975, 1003, 1011, 1011, 1030, 1090], "ζ = 1/2": [44, 44, 48, 75, 81, 81, 85, 89, 89, 99, 99, 99, 104, 111, 126, 129, 129, 143, 143, 144, 149, 149, 167, 167, 181, 196, 196, 220, 220, 223, 225, 240, 250, 268, 270, 270, 331, 333, 333, 345, 345, 389, 389, 389, 399, 409, 409, 451, 456, 458, 466, 466, 467, 481, 531, 531, 548, 548, 564, 595, 656, 657, 864, 864, 889, 907, 907, 923, 928, 940, 966, 980, 980, 1008, 1010, 1010, 1030, 1092]}}, "density_of_states": {"bin_width_cm-1": 100, "percent_of_modes": [14, 20, 13, 12, 10, 9, 3, 0, 4, 11, 6], "percent_imaginary": 0.1}, "mean_frequency_cm-1": null, "zero_point_energy_meV_per_atom": null, "vibrational_entropy_J_per_K_mol_atoms": null, "isochoric_heat_capacity_J_per_K_mol_atoms": null}, "structure": {"cell": {"a": 8.506, "c": 5.229}, "sites": [["Ba", "4c", 0.1717, 0.6717, 0], ["V", "2a", 0, 0, 0.461], ["Si", "4c", 0.3704, 0.8704, 0.4778], ["O", "2a", 0, 0, 0.7722], ["O", "2b", 0.5, 0, 0.3656], ["O", "4c", 0.3714, 0.8714, 0.7826], ["O", "8d", 0.0775, 0.2055, 0.3456]], "relaxed_in": "r²SCAN+U (U = 1 eV on V)", "starting_structure": "a measured one from the Crystallography Open Database"}, "ground_state": {"method": "r²SCAN+U", "program": "our DFT code", "energy_above_hull_meV_per_atom": 0, "magnetic_order": "antiferromagnetic", "kind_of_order_is_decided_in_this_method": false}, "notes_on_the_results": {"notes": ["The force constants are from frozen waves at 6 distinct wavevectors, on a superlattice that is at least 10 Å across. One more wave was calculated, where the interpolation was imaginary.", "There are imaginary modes at 1 of the 7 wavevectors that were calculated. The lowest calculated mode is 27i cm⁻¹ at q = (1/4, 1/4, 1/2). It has 65% of its kinetic energy on O and 21% on Ba, and moves the atoms mostly perpendicular to c. O moves furthest. So the crystal would distort at 0 K, unless zero-point motion prevents it. Heat can make such a structure stable, which harmonic phonons can't show.", "The sums over the modes don't count as values, since they need every mode to be real. With every imaginary mode taken as a real one of the same size, the sums over the zone give a mean frequency of 419 cm⁻¹, a zero-point energy of 77.9 meV per atom, and at 298 K an entropy of 20.8 and a heat capacity of 17.6 J/(K·mol of atoms). The lowest gap in the spectrum runs from 595 to 651 cm⁻¹.", "The forces are those of its calculated antiferromagnetic order at 0 K.", "The dispersion's lines are in the reciprocal axes of the conventional cell, and run from Γ up to the wave that doubles the primitive cell. A point with * is interpolated, which is least sure for the lowest branches, and can make a real mode imaginary. At ζ = 0 the longitudinal modes have their shift for that direction. Here the interpolation may well make the lowest modes too soft.", "The remaining notes are on the crystal's structure and ground state.", "The magnetic order is undecided, since the lowest states are too close to rank with confidence.", "The gap depends on the order: in r²SCAN+U and on the same k-points, another state, with a net moment of 1.0 μB per formula unit, has a gap that is 0.10 eV narrower."]}, "run_times": {"this_property": ["Our DFT code, r²SCAN+U single point, 124 runs (spin-polarised): from 23 s (26 atoms, 64 k-points) to 5.4 min (104 atoms, 3×3×3 k-mesh) on 16 vCPUs (AMD EPYC), summing to 3.5 h.", "Our DFT code, PBEsol+U single point, 2 runs (26 atoms, 24 k-points, spin-polarised): 19 to 22 s each on 4 vCPUs (AMD EPYC).", "Our DFT code, PBEsol+U single point (26 atoms, 90 k-points, spin-polarised): 17 s on 16 vCPUs (AMD EPYC).", "Our DFT code, PBEsol+U search for the lowest filling of the orbitals (26 atoms, 8 k-points, spin-polarised, light settings): 9 s on 4 vCPUs (AMD EPYC).", "Our DFT code, PBEsol+U relaxation (26 atoms, 24 k-points, spin-polarised, 6 steps): 17 s on 16 vCPUs (AMD EPYC).", "Our DFT code, PBEsol+U single point with band energies, 2 runs (26 atoms, 90 k-points, spin-polarised): 23 s (bands at 14 k-points) and 32 s (bands at 43 k-points) on 16 vCPUs (AMD EPYC).", "Our DFT code, PBEsol+U DFPT permittivity and Born charges with their ground state (26 atoms, 54 k-points, 96-point k-mesh for the field's response in a reduced basis, spin-polarised): 4.6 min on 16 vCPUs (AMD EPYC).", "phonopy, phonon spectrum and thermal properties from given force constants (26 atoms): 9 s on 4 vCPUs (Intel Xeon).", "phonopy, phonon density of states from given force constants (26 atoms): 2 s on 4 vCPUs (Intel Xeon).", "phonopy, phonon dispersion from given force constants (26 atoms): 2 s on 4 vCPUs (Intel Xeon).", "Together these used 58 vCPU-hours."]}}